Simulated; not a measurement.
{"formula": "Ag5IO6", "space_group": "R-3c", "property": "relaxed structure and ground state", "method": {"name": "BEEF-vdW", "program": "VASP 6.6.1", "in_general": "The crystal is relaxed with density functional theory in VASP, a plane-wave PAW code, using BEEF-vdW, a nonlocal van der Waals functional that was trained on molecules, solids and surfaces, with spin. DFT starts from a learned potential's guess (PET-MAD or PET-OMat) where that lies near the starting structure, and from the starting structure too where the guess goes far. A few collinear magnetic orders are tried wherever a moment survives, and the relaxation keeps the starting symmetry unless such an order lowers it. All this is at 0 K, for perfectly ordered crystals, without zero-point energy, spin–orbit coupling or a Hubbard U. VASP gives the energies, forces and stresses, and our own optimiser moves the atoms and the cell, with the stress corrected for the finite cutoff."}, "structure": {"cell": {"a": 6.059, "c": 33.13}, "sites": [["Ag", "12c", 0, 0, 0.1507], ["Ag", "18e", 0.3013, 0, 0.25], ["I", "6b", 0, 0, 0], ["O", "36f", 0.0529, 0.2848, 0.4667]], "relaxed_in": "BEEF-vdW", "starting_structure": "a measured one from the Crystallography Open Database", "before_relaxation": {"space_group": "R-3c", "cell": {"a": 5.937, "c": 32.147}, "sites": [["Ag", "12c", 0, 0, 0.1555], ["Ag", "18e", 0.3046, 0, 0.25], ["I", "6b", 0, 0, 0], ["O", "36f", 0.033, 0.2779, 0.4659]]}}, "values": {"volume_Å3_per_atom": 14.63, "density_g_per_cm3": 7.21, "formation_energy_eV_per_atom": -0.189, "band_gap_eV": 0.09, "least_direct_gap_eV": 0.12, "magnetic_order": "none"}, "measured": ["Measured at an unlisted temperature: a = 5.937 Å and c = 32.147 Å (Kovalevskiy and Jansen, Zeitschrift für anorganische und allgemeine Chemie, 2006; COD 1509923). The relaxed volume is 7.3% larger. In the measured cell, the relaxed fractional coordinates put every atom within 0.16 Å of its measured place."], "notes_on_the_results": {"notes": ["Relaxed Ag₅IO₆: space group R-3c, 24 atoms in the primitive cell, 14.63 Å³ per atom, 7.21 g/cm³", "Neighbours: Ag1 has 6 O (3 at 2.57 and 3 at 2.64 Å) and 3 Ag at 3.08 Å. Ag2 has 6 O (2 at 2.24, 2 at 2.83 and 2 at 2.90 Å, the nearest two 161° apart) and 4 Ag (2 at 3.08 and 2 at 3.16 Å). I has 6 O at 1.94 Å [IO₆ octahedron]. O has 1 I at 1.94 Å and 5 Ag (1 at 2.24 and 4 at 2.57 to 2.90 Å).", "DFT ends in this structure both from the starting structure and from a learned potential's guess.", "Formation energy: −0.189 eV per atom, from fcc Ag (space group Fm-3m), solid I₂ (space group Cmce) and O₂ molecules.", "Magnetism: no moments. No lower state came from starting with parallel or opposed spins.", "Band gap (BEEF-vdW): 0.09 eV, indirect, from the zone-boundary point k = (0, 0.5, 1) to Γ. The least direct gap is 0.12 eV, at Γ. Here k is in the reciprocal axes of the conventional cell."]}, "run_times": {"this_calculation": ["VASP, BEEF-vdW single point, 11 runs: from 66 s (24 atoms, 25 k-points, spin-polarised, light settings) to 35 min (48 atoms, 64 k-points, spin-polarised, light settings) on 32 vCPUs, summing to 58 min.", "The learned potential PET-OMat, finite-difference Hessian to precondition DFT's relaxation, 2 runs (24 atoms): 8 to 9 s each on 4 vCPUs.", "VASP, BEEF-vdW relaxation, 2 runs (24 atoms): 5.9 min (64 k-points, 3 steps) and 10 min (32 k-points, 6 steps) on 32 vCPUs (AMD EPYC).", "VASP, BEEF-vdW single point with band energies (24 atoms, 196 k-points, bands at 83 k-points): 10 min on 32 vCPUs (AMD EPYC).", "Together these used 45 vCPU-hours."]}}